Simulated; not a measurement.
{"formula": "Cs2CoMnSe4", "space_group": "C2/c", "property": "relaxed structure and formation energy", "method": {"name": "r²SCAN+rVV10", "program": "dft"}, "notes": ["A learned potential took the relaxation's first steps, and DFT finished it. No distortion of lower symmetry was looked for, except any that an order of spins or orbitals brings, so the crystal may be unstable against one.", "The hull is built from a list of measured and predicted phases of these elements, in the same method. Most of those were relaxed by a learned potential and then loosely by DFT, which in a few left the potential's cell as it was.", "In our tests the cohesive energies of 22 transition metals missed by 0.4 eV per atom on average, and a compound carries its elements' errors in proportion.", "A label such as Se1 counts that element's sites, in the structure's order.", "r²SCAN's large moments can open a gap in a chalcogenide or pnictide of Fe, Co or Ni that is really a metal, as FeSe is, though a real gap may also be over twice as wide.", "r²SCAN+rVV10 can choose the wrong magnetic order, or give one to a crystal that really has none."], "structure": {"cell": {"a": 5.62, "b": 14.596, "c": 12.022, "beta": 95.84}, "sites": [["Cs", "8f", 0.2188, 0.1413, 0.1082], ["Co", "4e", 0, 0.8959, 0.25], ["Mn", "4e", 0, 0.3949, 0.25], ["Se", "8f", 0.2167, 0.1957, 0.6367], ["Se", "8f", 0.2327, 0.4886, 0.1404]], "relaxed_in": "r²SCAN+rVV10", "before_relaxation": {"source": "a calculated one from the Alexandria database", "space_group": "Fddd", "origin_choice": 2, "cell": {"a": 5.587, "b": 14.785, "c": 25.672}, "sites": [["Cs", "16g", 0.125, 0.125, 0.4472], ["Co", "8a", 0.125, 0.125, 0.125], ["Mn", "8b", 0.125, 0.125, 0.625], ["Se", "32h", 0.1242, 0.2847, 0.9265]]}}, "values": {"formation_energy_eV_per_atom": -0.949, "energy_above_hull_meV_per_atom": 17, "cohesive_energy_eV_per_atom": 3.55, "band_gap_eV": 0.27, "gap_is_direct": false, "least_direct_gap_eV": 0.56, "density_g_per_cm3": 4.71, "volume_Å3_per_atom": 30.66, "magnetic_order": "antiferromagnetic", "kind_of_order_is_decided_in_this_method": true, "net_moment_μB_per_formula_unit": 0.0, "dimensions_of_bonding": 3, "is_polar": false, "nearest_neighbours_Å": {"Co–Se": 2.33, "Mn–Se": 2.38, "Cs–Se": 3.57}, "neighbours": {"Cs": "8 Se at 3.57 to 3.87 Å [1 more Se at 4.61 Å]", "Co": "4 Se (2 at 2.33 and 2 at 2.34 Å) and 2 Mn at 2.81 Å [CoSe₄ tetrahedron]", "Mn": "4 Se (2 at 2.38 and 2 at 2.39 Å) and 2 Co at 2.81 Å [MnSe₄ tetrahedron, angles 105 to 113°]", "Se1": "1 Co at 2.34 Å, 1 Mn at 2.39 Å (Co–Se–Mn 73°) and 4 Cs at 3.66 to 3.87 Å", "Se2": "1 Co at 2.33 Å, 1 Mn at 2.38 Å (Co–Se–Mn 73°) and 4 Cs at 3.57 to 3.74 Å"}, "lowest_mixture_of_other_formulas": [{"formula": "Cs2Mn3Se4", "space_group": "Ibam", "share_of_atoms": 0.375, "formation_energy_eV_per_atom": -1.233, "structure_is_from": "the Materials Project"}, {"formula": "Cs2Co3Se4", "space_group": "Ibam", "share_of_atoms": 0.3, "formation_energy_eV_per_atom": -0.745, "structure_is_by_analogy": true}, {"formula": "Cs2Se3", "space_group": "Cmc2_1", "share_of_atoms": 0.25, "formation_energy_eV_per_atom": -1.013, "structure_is_from": "the Materials Project"}, {"formula": "CoSe2", "space_group": "Pnnm", "share_of_atoms": 0.075, "formation_energy_eV_per_atom": -0.363, "structure_is_from": "the Materials Project"}], "energy_above_that_mixture_meV_per_atom": 17}, "notes_on_the_results": {"notes": ["The crystal's relaxation began in space group Fddd with 16 atoms in the primitive cell, and didn't keep that symmetry.", "Through its 4 Se, Co shares edges with 2 Mn. Through its 4 Se, Mn shares edges with 2 Co. That count leaves out Cs.", "The formation energy is relative to bcc Cs, ferromagnetic fcc Co (lower in r²SCAN+rVV10 than its usual form), antiferromagnetic δ-Mn (lower in r²SCAN+rVV10 than its usual form) and trigonal Se.", "Another structure of this formula, one from our own calculations in space group C2, lies 4 meV per atom above the crystal, which counts as a tie, and its volume is about 3% larger.", "The band gap is indirect, from a point near k = (0.51, 0.02, 0.06) to Γ. The least direct gap lies at a point near k = (0.51, 0.02, 0.03). Here k is in the reciprocal axes of the conventional cell."], "on_the_method": {"known_error": "On compounds with a large volume per atom in our tests, it missed measured formation enthalpies by 0.06 eV per atom and volumes by 1.7% on average. Its competing phases and elements may have used any of our builds. Put on one zero, their energies agreed within 0.13 meV per atom in nine of ten, but about one magnetic run in fifty ended in another state."}}, "run_times": {"relaxation_and_ground_state": ["The learned potential PET-OMat, first guess at the structure, which DFT may not use (16 atoms): 8 s on 4 vCPUs (Intel Xeon).", "r²SCAN+rVV10 single point (16 atoms, 20 k-points, spin-polarised): 45 s on 4 vCPUs (Intel Xeon).", "r²SCAN+rVV10 single point, 33 runs (spin-polarised): from 12 s (16 atoms, 160 k-points, light settings) to 8.3 min (32 atoms, 120 k-points) on 16 vCPUs, summing to 41 min.", "r²SCAN+rVV10 relaxation, 14 runs (spin-polarised): from 16 s (32 atoms, 24 k-points, 2 steps) to 5.0 min (32 atoms, 48 k-points, 12 steps) on 16 vCPUs, summing to 27 min.", "r²SCAN+rVV10 single point, 22 runs (spin-polarised): from 43 s (16 atoms, 40 k-points, light settings) to 4.1 min (16 atoms, 96 k-points) on 4 vCPUs (Intel Xeon), summing to 44 min.", "r²SCAN+rVV10 relaxation, 2 runs (16 atoms, 45 k-points, spin-polarised): 3.3 min (2 steps) and 11 min (9 steps) on 4 vCPUs (Intel Xeon).", "r²SCAN+rVV10 relaxation, 3 runs (16 atoms, spin-polarised): from 67 s (216 k-points, 2 steps) to 2.9 min (96 k-points, 13 steps) on 16 vCPUs (Intel Xeon), summing to 5.5 min.", "r²SCAN+rVV10 single point with band energies (16 atoms, 96 k-points, bands at 90 k-points, spin-polarised): 4.5 min on 16 vCPUs (Intel Xeon).", "r²SCAN+rVV10 single point with band energies, 2 runs (16 atoms, 96 k-points, spin-polarised): 8.1 min (bands at 23 k-points) and 8.3 min (bands at 34 k-points) on 4 vCPUs (Intel Xeon).", "Together these used 26 vCPU-hours."]}}